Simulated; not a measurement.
{"formula": "SrWO4", "space_group": "I4_1/a", "property": "effective masses", "method": {"name": "r²SCAN without spin–orbit coupling or phonons, as the bare bands' conductivity masses, averaged over each edge's carriers at 300 K", "program": "The DFT code and BoltzTraP2 26.3.1"}, "notes": ["A carrier's mass is the harmonic mean over directions.", "The distance to the next band is the least at one k-point, among the states within 0.1 eV of the edge.", "Spin–orbit coupling on its heavy atoms can change the masses markedly.", "The remaining notes are on the crystal's structure and ground state.", "In a wide-gap oxide of Ti, V, Nb, Ta, Mo or W, the gap in r²SCAN is typically 0 to 15% below the measured edge of absorption, by our tests."], "caution": "Some of these results are doubtful; see the notes after them.", "values": {"electron_mass_mₑ": 3.4, "electron_masses_by_direction_mₑ": {"in the ab plane": 2.5, "along c": 9.6}, "electron_density_of_states_mass_mₑ": 3.7, "effective_density_of_conduction_states_at_300_K_per_cm3": 1.8e+20, "conduction_bottom_at": "Γ", "distance_to_the_next_conduction_band_eV": 0.01, "hole_mass_mₑ": 3.6, "hole_masses_by_direction_mₑ": {"in the ab plane": 2.7, "along c": 12}, "hole_density_of_states_mass_mₑ": 6.7, "effective_density_of_valence_states_at_300_K_per_cm3": 4.3e+20, "valence_top_at": "Γ", "distance_to_the_next_valence_band_eV": 0.0}, "structure": {"origin_choice": 2, "cell": {"a": 5.431, "c": 11.936}, "sites": [["Sr", "4a", 0, 0.25, 0.125], ["W", "4b", 0, 0.25, 0.625], ["O", "16f", 0.1411, 0.015, 0.7076]], "relaxed_in": "r²SCAN", "starting_structure": "a calculated one from the Materials Project"}, "ground_state": {"method": "r²SCAN", "program": "dft", "energy_above_hull_meV_per_atom": 0, "magnetic_order": "none"}, "notes_on_the_results": {"notes": ["Two bands meet at the valence top."], "on_the_method": {"known_error": "We have no test on bands as narrow as its electrons' and holes', whose masses depend strongly on the functional, and whose real carriers often hop as small polarons."}}, "run_times": {"this_property": ["r²SCAN single point with band energies, 2 runs (12 atoms, 75 k-points): 4 s (bands at 1 k-point) and 9 s (bands at 49 k-points) on 4 vCPUs (AMD EPYC).", "r²SCAN single point with band energies, 4 runs (12 atoms, 75 k-points): from 9 s (bands at 320 k-points) to 13 s (bands at 259 k-points) on 16 vCPUs, summing to 44 s.", "BoltzTraP2, band interpolation and Boltzmann transport (12 atoms, 10 bands, 559 irreducible k-points): 10 s on 4 vCPUs (AMD EPYC).", "Together these used 13 vCPU-minutes."]}}